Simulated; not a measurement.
{"formula": "HfTiNi2Ge4", "space_group": "P4mm", "property": "magnetic ground state among collinear orders", "method": {"name": "r²SCAN", "program": "dft", "known_error": "On metals of V to Ni other than oxides and halides in our tests, it told rightly whether a magnet has a net moment or is an antiferromagnet in 82 of 96, made strong magnets' net moments 14% too large on average, and gave moments to 13 of 22 that have no magnetic order. Its competing phases and elements may have used any of our builds. Put on one zero, their energies agreed within 0.13 meV per atom in nine of ten, but about one magnetic run in fifty ended in another state."}, "notes": ["The moments are spins alone, and a site's is that within a sphere whose radius is about 0.4 of its atom's shortest bond.", "The values with spin–orbit coupling rest on a further run, with no atom moved and the spins started along c. All the others leave it out.", "The polarisation is averaged over about 0.1 eV.", "Moments that are too large can reverse the polarisation's sign, as they do in iron.", "In our tests r²SCAN made most magnetic metals' net moments too large, a few by over half. A weak moment can be several times too large, and even a large one may not be real."], "caution": "Some of these results are doubtful; see the notes after them.", "values": {"magnetic_order": "ferromagnetic", "kind_of_order_is_decided_in_this_method": false, "net_moment_μB_per_formula_unit": 1.15, "magnetisation_T": 0.11, "site_moments_μB": {"Hf": 0.04, "Ti": 0.17, "Ni": 0.45}, "spin_polarisation_at_fermi_level_percent": 10, "with_spin_orbit": {"sizes_of_spin_moments_μB": {"Ti": 0.19, "Ni": 0.45}, "net_spin_moment_μB_per_formula_unit": 1.17}, "without_it_on_the_same_k_points": {"sizes_of_spin_moments_μB": {"Ti": 0.2, "Ni": 0.46}, "net_spin_moment_μB_per_formula_unit": 1.2}, "list_of_orders": [{"order": "parallel spins", "energy_meV_per_magnetic_atom": 0}, {"order": "another order (0.1 μB on Ti)", "energy_meV_per_magnetic_atom": 1.7}, {"order": "spins opposed in half of the Ni–Ni pairs at 2.63 Å (no moment on Ti and 0.2 μB on Ni)", "energy_meV_per_magnetic_atom": 12.7}, {"order": "no moments", "energy_meV_per_magnetic_atom": 13.4}]}, "structure": {"cell": {"a": 3.724, "c": 8.735}, "sites": [["Hf", "1a", 0, 0, 0], ["Ti", "1b", 0.5, 0.5, 0.4828], ["Ni", "2c", 0.5, 0, 0.7333], ["Ge", "1a", 0, 0, 0.5637], ["Ge", "1b", 0.5, 0.5, 0.9018], ["Ge", "2c", 0.5, 0, 0.2493]], "relaxed_in": "r²SCAN", "starting_structure": "a calculated one from the Open Quantum Materials Database"}, "ground_state": {"method": "r²SCAN", "program": "dft", "energy_above_hull_meV_per_atom": 109}, "notes_on_the_results": {"notes": ["By their coarse meshes of k-points, the list's energies can be several meV off.", "The magnetic order is undecided, since the lowest states are too close to rank with confidence. One of them has opposed spins and no net moment, and the values are for another. DFT often gives a metal weak moments that the real one lacks, so this one's may not be real.", "This is the lowest state found from nine collinear starts. The list's distances and energies, per Ni, are from rougher runs with fewer k-points, on the structure relaxed from parallel spins. With the full k-points, and relaxed only where that promised a gain, the best other state lies 1.7 meV per Ni higher."]}}